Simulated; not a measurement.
{"formula": "OsOCl3", "space_group": "P4_2/mnm", "property": "refractive index and optical absorption", "method": {"name": "r²SCAN+rVV10 by independent particles, moved to HSE06's gap, without excitons, local fields, phonons or spin–orbit coupling", "program": "dft", "known_error": "We have no test on magnets, and in our tests on 54 other crystals with direct gaps over 1.2 eV, it missed the refractive index measured below the gap by 3% on average."}, "notes": ["Spin–orbit coupling, which is left out, may change the gap and this spectrum.", "The onsets share the error of HSE06's gap. In our one test on a magnet of a 4d or 5d metal HSE06's gap was about 2 eV wider than the measured one, and in 44 magnetic insulators of 3d metals it missed by 0.7 eV on average.", "The remaining notes are on the crystal's structure and ground state.", "Without a U, the gap in r²SCAN+rVV10 of a compound with moments on an open d shell can be several times too narrow.", "The magnetic orders were compared without spin–orbit coupling, which is strong on Os, and can change which is lowest.", "r²SCAN+rVV10 can choose the wrong magnetic order, or give one to a crystal that really has none."], "caution": "The crystal's structure or ground state is in some doubt; see the notes after the results.", "values": {"refractive_index_at_long_wavelengths": 3.01, "electronic_permittivity": 9.53, "refractive_index_at_589_nm": 5.75, "refractive_index_at_589_nm_by_polarisation": {"across c": 2.6, "along c": 12.04}, "birefringence_at_long_wavelengths": 1.468, "birefringence_at_589_nm": 9.445, "abbe_number": null, "onset_of_direct_absorption_at_1_per_μm_eV": 1.37, "onset_above_band_gap_eV": 0.02, "onset_of_direct_absorption_at_10_per_μm_eV": 1.5, "direct_absorption_at_589_nm_per_μm": 24, "efficiency_of_an_ideal_solar_cell_0.5_μm_thick_by_direct_absorption_percent": 32.9}, "structure": {"cell": {"a": 10.562, "c": 3.703}, "sites": [["Os", "4f", 0.1225, 0.1225, 0], ["O", "4g", 0.3812, 0.6188, 0], ["Cl", "4g", 0.1084, 0.8916, 0], ["Cl", "8i", 0.1099, 0.3355, 0]], "relaxed_in": "r²SCAN+rVV10", "starting_structure": "a guess, made by putting other elements into another crystal's structure, and relaxing or resizing it with learned potentials"}, "ground_state": {"method": "r²SCAN+rVV10", "program": "dft", "energy_above_hull_meV_per_atom": 0, "magnetic_order": "antiferromagnetic"}, "notes_on_the_results": {"notes": ["Every transition is moved up by 1.02 eV, which makes the least direct gap 1.36 eV, as in HSE06. That is also its band gap, to within 0.02 eV.", "The transition across r²SCAN+rVV10's least direct gap is forbidden or nearly so: its Kane energy 2|p|²/m is under 0.01 eV. The first transition at that point whose mean Kane energy is 1 eV or more lies 0.76 eV higher.", "The polarisations' onsets lie close together: their spread, from where one reaches 1 per μm to where all do, is 0.05 eV.", "Up to 8 eV, the mean ε₂, smoothed by 0.1 eV, has 6 peaks, of which the lowest in energy and the most prominent are 5.4 at 1.6 eV, 32 at 2.2 eV, 5.9 at 2.9 eV and 5.1 at 6.7 eV.", "Light of 589 nm lies above the direct gap, so the index there is the real part of a complex one, which we haven't tested and which can change fast with the wavelength. The mean index doesn't rise from 656 nm to 486, where it is 3.57 and 2.25, so it has no Abbe number.", "The mean indices, the absorption, its onsets and the efficiency are from n and k averaged over the three principal polarisations, whose permittivities are the eigenvalues of the complex tensor. The electronic permittivity is the mean of those eigenvalues in the static limit, and so needn't be the mean index squared. At 589 nm the three polarisations have indices of 2.60, 2.60 and 12.04, and coefficients 4πk/λ of 6.3, 6.3 and 58 per μm. Where the polarisations differ much, a real film or powder can be far from their mean, depending on its grains' size and orientation.", "Sunlight (AM1.5G) offers 34.6 mA/cm² above the band gap of 1.35 eV, of which a film 500 nm thick on a mirror, with no reflection at its front, absorbs 33.8. With only the radiative loss of a perfect absorber with that gap, a film's efficiency would be 32.9%. That is as uncertain as the absorption near the edge.", "The shift exceeds the gap that it corrects, so the strength of the absorption near the edge is uncertain. Where that absorption is strong, the index is uncertain too, even at long wavelengths. In a magnet one shift for all transitions is crude, and those within an ion's own shell, which colour many such crystals, are missing. Its magnetic order, with its orbitals, has less symmetry than the given structure, and so adds to any difference between polarisations. Domains, or warmth, would average that part out. Local fields would lower the index and the absorption most for light polarised perpendicular to its chains. If p, d or f levels of Os form a band edge, spin–orbit coupling mixes them, which can brighten a weak or forbidden transition, though not one that parity forbids.", "The remaining notes are on the crystal's structure and ground state.", "In its magnetic order, a distortion shifts atoms by up to 0.03 Å, which is averaged out in the structure that is given.", "The ground state's band edges weren't searched for again with spin–orbit coupling, so its gap with that may be too wide."]}, "run_times": {"this_property": ["HSE06 single point with band energies (40 atoms, 8 k-points, bands at 4 k-points, spin-polarised): 74 s on 32 vCPUs (AMD EPYC).", "r²SCAN+rVV10 single point with independent-particle optics (40 atoms, 54 k-points, 369 bands, k·p interpolation between the k-points, spin-polarised): 4.4 min on 16 vCPUs (Intel Xeon).", "r²SCAN+rVV10 single point with independent-particle optics (40 atoms, 54 k-points, 1 k-point for the optics, 88 empty bands, spin-polarised): 2.5 min on 16 vCPUs (Intel Xeon).", "Together these used 2.5 vCPU-hours."]}}